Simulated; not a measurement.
{"formula": "FeAu5", "space_group": "C2/m", "property": "Mössbauer parameters", "of": {"nucleus": "197Au"}, "method": {"name": "r²SCAN", "program": "dft", "known_error": "Those of linear gold(I) were 11 to 38% too small, and those of square-planar gold(III) up to 1.9 mm/s off, most of all where the measured one is near zero. These runs use the DFT code's usual PAW data, as the ground state did."}, "notes": ["The hyperfine field rests on the calculated magnetic order, leaves out its orbital and dipolar parts, which can be as large, and isn't given as a value. It has hardly been tested at this nucleus, and may be several times off.", "Spin–orbit coupling is left out, which can move the gradients at and beside Au. In our tests it moved some heavy elements' by next to nothing, and Bi's in Bi₂Se₃ by over half.", "The gradients are those of the magnetic state, whose order, uneven filling of the orbitals or slight distortion can give a site a gradient or an asymmetry that the structure's symmetry forbids.", "The remaining notes are on the crystal's structure and ground state.", "r²SCAN puts the magnetic metals Cr, Fe and Co too low in energy beside many of their compounds, so one that has been made can seem unstable, most of all where that element is among its competing phases.", "A non-collinear magnetic order, of which none was calculated, may be lower.", "r²SCAN can give a metal moments that are too large, or that the real one lacks, and can choose the wrong order."], "caution": "Some of these results are doubtful; see the notes after them.", "structure": {"cell": {"a": 9.047, "b": 4.004, "c": 5.927, "beta": 108.93}, "sites": [["Fe", "2a", 0, 0, 0], ["Au", "2c", 0, 0, 0.5], ["Au", "4i", 0.341, 0, 0.6779], ["Au", "4i", 0.3307, 0, 0.161]], "relaxed_in": "r²SCAN", "starting_structure": "a calculated one from the Alexandria database"}, "values": {"sites": {"Au1": {"isomer_shift_mm_per_s": null, "quadrupole_splitting_mm_per_s": 0.42, "Vzz_1e21_V_per_m2": 3.82, "asymmetry": 0.49, "Vzz_axis": "at 61° to its shortest bond (to Au)", "contact_hyperfine_field_T": null}, "Au2": {"isomer_shift_mm_per_s": null, "quadrupole_splitting_mm_per_s": -0.54, "Vzz_1e21_V_per_m2": -5.09, "asymmetry": 0.18, "Vzz_axis": "at 27° to its shortest bond (to Au)", "contact_hyperfine_field_T": null}, "Au3": {"isomer_shift_mm_per_s": null, "quadrupole_splitting_mm_per_s": -0.35, "Vzz_1e21_V_per_m2": -3.2, "asymmetry": 0.36, "Vzz_axis": "at 30° to its shortest bond (to Au)", "contact_hyperfine_field_T": null}}}, "ground_state": {"method": "r²SCAN", "program": "dft", "energy_above_hull_meV_per_atom": 56, "magnetic_order": "antiferromagnetic"}, "notes_on_the_results": {"notes": ["The parameters are for atoms at rest. Velocities are for the γ ray of 77.3 keV. The splitting has the sign of eQVzz, for the ground level's tabulated quadrupole moment Q of +547 mb (Stone, IAEA, INDC(NDS)-0833, 2021). A site's number counts its element's sites in the structure's order.", "At Au1 the isomer shift comes out as −0.02 mm/s.", "At Au1 the calculation gives a contact hyperfine field of zero.", "At Au2 the isomer shift comes out as +0.19 mm/s.", "At Au2 the calculation gives a contact hyperfine field of size 15.2 T.", "At Au3 the isomer shift comes out as +0.44 mm/s.", "At Au3, a coarser mesh of k-points changes the quadrupole splitting by 0.02 mm/s.", "At Au3 the calculation gives a contact hyperfine field of size 32.8 T.", "By Löwdin's projections in the DFT code, Au1's d orbitals hold 9.77 electrons, and dxy + dx²−y² − (dxz + dyz)/2 − dz² is 0.00, with z along the axis of Vzz; Au2's d orbitals hold 9.76 electrons, and dxy + dx²−y² − (dxz + dyz)/2 − dz² is 0.00, with z along the axis of Vzz; Au3's d orbitals hold 9.75 electrons, and dxy + dx²−y² − (dxz + dyz)/2 − dz² is +0.01, with z along the axis of Vzz. These counts move charge from anions to cations, so they compare only between sites with like neighbours, and to about 0.03 electron. A positive imbalance makes Vzz more positive, but uneven p orbitals, which aren't counted, often outweigh it.", "The isomer shift is against a source in Pt, from the density at the nucleus by a straight line that is fitted to the measured shifts of 12 sites. It misses those by nearly a fifth of their range, so the shift isn't given as a value.", "The remaining notes are on the crystal's structure and ground state.", "The crystal's relaxation moved far from the starting structure.", "In its magnetic order, a distortion strains the crystal by up to 1.0% and shifts atoms by up to 0.01 Å, which is averaged out in the structure that is given."]}, "run_times": {"this_property": ["r²SCAN single point with electric field gradients (12 atoms, 1,008 k-points, spin-polarised): 8.3 min on 16 vCPUs (Intel Xeon).", "r²SCAN single point with electric field gradients on a coarser k-mesh as a check (12 atoms, 480 k-points, spin-polarised): 4.6 min on 16 vCPUs (Intel Xeon).", "r²SCAN single point (12 atoms, 480 k-points, spin-polarised): 2.2 min on 16 vCPUs (AMD EPYC).", "Together these used 4.0 vCPU-hours."]}}